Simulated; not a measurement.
{"material": "amorphous SiO₂/largely crystalline HfO₂ with an oxide layer of 75% Dy and 25% Ce", "family": "dipole layers between amorphous silica and largely crystalline hafnia", "design": {"dopant": "Ce", "codopant": "Dy", "share": 75}, "added_cations_1e14_per_cm2": {"Ce": 1.81, "Dy": 5.44}, "method": "Learned potentials made this structure. NEP89 quenched the two films, and PET-MAD relaxed them, and then, with every mass set to 25 u, melted the middle of the stack at 5000 K, held it at 3200 K for 4.5 ps, cooled it to 1400 K in 9 ps and then to 100 K, and relaxed it. r²SCAN in our DFT code at 500 eV (PAW, Γ point, dipole correction) then relaxed it for up to 12 steps, towards 0.12 eV/Å. Atoms tagged 0 stayed where the potentials put them, and those tagged 2 moved as one body. The undoped stacks' and crystalline oxides' values were calculated beforehand in our DFT code, with the same PAW files. A threshold shift is the vacuum step of a blank, which is the same stack with a layer of HfO₂, less this stack's. The learned potential is poor for open 4f shells, so it melted Y in place of Dy, and only the DFT relaxation tells the two apart. There Dy is trivalent, with its 4f electrons held in the core, so their levels are left out of the gap.", "check_against_measurements": "This method missed its check: for six elements, differences between mean shifts were 0.32 V off, where 0.25 was allowed and predicting no change gives 0.44. That supports a large change's direction, and not its size. The other quantities are unchecked. No measured shift was compared for Ce. Measured with Dy alone, in other stacks: about −0.25 V from a 1 nm cap, of which an unknown share reached the interface (Van Elshocht et al., Journal of Vacuum Science and Technology B 27, 209, 2009).", "limits": "There is no silicon channel, gate metal or fixed charge, and the layer was put at the interface by hand. The potentials have no explicit long-range electrostatics. PET-MAD's energies favour large dipoles more than r²SCAN's do, so it probably exaggerates differences between layers. The slab's free faces can set its gap. The melt's height is fixed by an assumed volume for each oxide, which the added thickness mostly repeats.", "note": "This is one small glass. Its step scatters from glass to glass by 0.6 to 1.2 V, depending on the layer, so only the mean of many is a prediction. A state's shares are as our DFT code divides it among the atoms, and another division would give other shares.", "caution": "Some of these results are doubtful; see the notes after them.", "zero_of_the_shifts": "The blank only adds HfO₂ to HfO₂, which should shift nothing, yet its vacuum step lies 0.26 ± 0.05 V from that of the stack with no layer, for an unknown cause. So the zero of these shifts is unsure by about that much, and those from the blank were mostly more negative than the measured ones.", "threshold_shift_of_all_cells_V": {"mean": -0.515, "standard_error": 0.065, "cells": 123, "mean_from_the_stack_with_no_layer": -0.246}, "r2SCAN": {"vacuum_step_hafnia_less_silica_eV": 0.028, "slab_gap_eV": 0.911, "highest_filled_state_shares": {"O": 0.95, "Si": 0.0, "Hf": 0.04, "Dy": 0.0, "Ce": 0.0}, "lowest_empty_state_shares": {"O": 0.03, "Si": 0.0, "Hf": 0.0, "Dy": 0.0, "Ce": 0.97}, "threshold_shift_V": -1.38, "largest_force_left_eV_per_angstrom": 0.098, "dopants": {"Ce": {"effective_coordination_number": 4.73, "oxygen_bond_angstrom": 2.259, "share_of_its_oxygens_on_Si": 0.36, "share_of_its_oxygens_on_Hf": 0.64}, "Dy": {"effective_coordination_number": 5.67, "oxygen_bond_angstrom": 2.281, "share_of_its_oxygens_on_Si": 0.42, "share_of_its_oxygens_on_Hf": 0.65}}, "Si_O_Si_bridges": 42, "oxygens_on_one_Si": 12, "O_O_bonds": 0}, "structure_from_the_learned_potentials": {"cell_angstrom": [10.5, 10.5, 29.0], "elements": "O O O O Si O O Si O Si O Si O O O O O Si Si O O Si Si Si O Si O O O Si O O O Si Si O O O Si O Si O O Si O Si O O Si O O O O O Si O O O O O O Si O Si Si O O O Si O O Si O O Hf O O O O O Hf O Hf Hf O O O Hf Hf O Hf Hf O O Hf Hf O O O O O O O O O Hf O O Hf Hf O O O O O O O Hf O O O Hf Hf Hf O Hf Hf O O O Hf O O O Hf O O O Hf O Hf O Hf O O Dy Dy O O Ce O Dy Dy O O O O O O O Dy O Dy O Ce", "tags": "111010101100111010101010011111110101000001110000000000011001110011110001112212122212112122222111111122121221212212112121112111222212211221112122111111111111111111111", "positions_angstrom": [[3.401, 9.445, 13.965], [7.789, 8.248, 9.762], [9.438, 2.512, 12.553], [5.884, 2.443, 5.568], [4.552, 2.203, 10.557], [0.564, 1.267, 5.483], [6.968, 2.151, 12.195], [8.22, 1.629, 8.368], [8.906, 5.977, 9.291], [4.049, 5.179, 10.381], [4.979, 0.571, 7.333], [3.121, 4.092, 7.75], [5.404, 1.987, 14.431], [0.77, 9.444, 9.672], [1.297, 6.933, 12.745], [8.508, 2.124, 5.328], [9.326, 9.871, 11.135], [9.2, 8.319, 5.945], [1.647, 8.281, 9.076], [8.0, 7.351, 5.339], [5.506, 1.031, 9.895], [5.835, 0.018, 8.586], [8.289, 8.587, 11.288], [1.862, 1.843, 8.845], [3.276, 1.653, 5.699], [4.491, 7.791, 9.106], [8.432, 2.078, 9.918], [3.172, 5.001, 9.05], [0.113, 5.136, 11.274], [1.389, 6.166, 11.325], [8.145, 4.382, 11.262], [1.266, 6.928, 9.904], [7.012, 6.582, 7.616], [9.094, 5.619, 10.849], [3.934, 6.487, 6.237], [3.164, 8.57, 9.573], [9.583, 1.3, 7.564], [5.411, 6.386, 5.543], [4.66, 1.943, 6.517], [0.157, 7.94, 5.296], [6.974, 6.236, 6.015], [1.067, 0.157, 12.17], [3.136, 2.028, 9.806], [8.259, 2.726, 11.43], [1.915, 0.639, 7.753], [9.534, 1.0, 5.961], [1.792, 3.168, 7.882], [2.84, 7.321, 5.378], [8.152, 7.243, 8.576], [7.395, 0.229, 8.18], [2.162, 9.77, 5.492], [4.149, 7.168, 7.679], [7.429, 4.682, 5.696], [3.195, 5.057, 6.462], [1.643, 8.293, 5.875], [4.388, 8.821, 19.693], [4.88, 6.578, 10.154], [9.048, 9.944, 5.694], [7.467, 2.858, 7.61], [7.087, 9.02, 12.228], [4.924, 3.813, 10.538], [4.318, 2.822, 13.58], [4.41, 3.12, 7.607], [1.981, 0.748, 6.108], [4.289, 8.625, 15.05], [0.656, 1.45, 9.924], [5.554, 8.988, 8.932], [4.317, 1.873, 12.14], [7.337, 3.072, 6.002], [9.196, 7.953, 7.548], [1.437, 8.235, 7.472], [0.295, 0.03, 10.75], [9.325, 0.62, 18.62], [4.296, 5.968, 20.012], [2.278, 0.516, 23.276], [0.526, 6.915, 23.701], [3.085, 4.236, 18.393], [2.282, 9.763, 21.692], [8.991, 2.145, 16.42], [5.779, 9.77, 21.689], [9.277, 0.518, 23.274], [5.779, 7.244, 21.89], [7.892, 2.233, 18.368], [5.778, 0.52, 23.273], [7.681, 0.353, 14.267], [0.979, 2.367, 17.274], [5.778, 1.994, 21.883], [10.155, 4.04, 16.632], [7.529, 8.357, 22.172], [7.529, 4.475, 23.646], [5.778, 5.77, 23.277], [0.53, 3.103, 22.174], [4.03, 4.474, 23.649], [2.215, 7.365, 18.55], [0.495, 7.335, 17.346], [10.407, 0.602, 16.855], [2.752, 2.839, 13.999], [8.976, 4.079, 18.324], [7.538, 6.932, 14.902], [7.169, 2.98, 20.066], [0.528, 4.473, 23.646], [9.279, 7.238, 21.88], [3.151, 0.666, 18.805], [7.532, 6.917, 23.699], [7.287, 8.487, 20.118], [7.529, 3.107, 22.172], [2.278, 7.236, 21.886], [3.905, 9.014, 16.587], [4.027, 8.355, 22.176], [9.395, 5.641, 19.671], [7.529, 9.725, 23.647], [0.527, 9.722, 23.643], [5.41, 5.853, 17.782], [2.278, 1.986, 21.885], [0.868, 3.24, 20.051], [6.769, 0.451, 18.572], [4.026, 6.916, 23.704], [5.811, 7.297, 19.301], [9.28, 1.989, 21.885], [4.238, 2.759, 20.052], [6.373, 3.391, 17.64], [2.264, 5.617, 19.677], [4.028, 3.106, 22.174], [7.904, 8.98, 14.93], [9.504, 6.164, 16.491], [2.25, 2.547, 18.903], [2.278, 5.766, 23.278], [5.778, 4.522, 21.691], [4.028, 1.666, 23.7], [4.03, 9.724, 23.65], [5.536, 4.293, 19.327], [7.527, 1.667, 23.698], [9.276, 9.766, 21.689], [0.548, 6.207, 20.535], [8.216, 9.311, 18.546], [9.279, 4.516, 21.688], [0.528, 1.664, 23.704], [1.05, 9.473, 17.488], [2.958, 9.237, 18.235], [5.806, 9.112, 14.755], [9.278, 5.769, 23.272], [8.496, 4.352, 15.217], [0.529, 8.352, 22.172], [2.281, 4.515, 21.693], [0.551, 0.481, 14.932], [0.844, 1.993, 13.464], [1.194, 9.049, 13.91], [0.726, 4.472, 14.853], [6.868, 8.008, 17.63], [2.758, 5.447, 14.341], [4.619, 4.412, 13.584], [5.846, 0.14, 13.057], [7.632, 2.474, 14.437], [1.168, 7.269, 15.41], [2.856, 5.383, 11.514], [9.553, 8.456, 13.969], [8.865, 7.022, 11.718], [9.499, 7.616, 18.778], [4.044, 7.0, 14.867], [8.949, 9.498, 16.571], [9.679, 6.269, 14.263], [0.655, 5.377, 18.107], [5.154, 0.614, 19.937], [7.229, 5.766, 19.583], [7.177, 5.789, 16.645]]}, "structure_after_r2SCAN": {"cell_angstrom": [10.5, 10.5, 29.0], "elements": "O O O O Si O O Si O Si O Si O O O O O Si Si O O Si Si Si O Si O O O Si O O O Si Si O O O Si O Si O O Si O Si O O Si O O O O O Si O O O O O O Si O Si Si O O O Si O O Si O O Hf O O O O O Hf O Hf Hf O O O Hf Hf O Hf Hf O O Hf Hf O O O O O O O O O Hf O O Hf Hf O O O O O O O Hf O O O Hf Hf Hf O Hf Hf O O O Hf O O O Hf O O O Hf O Hf O Hf O O Dy Dy O O Ce O Dy Dy O O O O O O O Dy O Dy O Ce", "tags": "111010101100111010101010011111110101000001110000000000011001110011110001112212122212112122222111111122121221212212112121112111222212211221112122111111111111111111111", "positions_angstrom": [[3.701, 9.504, 13.589], [7.789, 8.228, 9.773], [9.457, 2.521, 12.457], [5.884, 2.443, 5.568], [4.568, 2.202, 10.536], [0.564, 1.267, 5.483], [6.938, 2.249, 12.119], [8.22, 1.629, 8.368], [8.957, 5.973, 9.219], [4.121, 5.158, 10.347], [4.979, 0.571, 7.333], [3.121, 4.092, 7.75], [5.413, 1.947, 14.377], [0.808, 9.432, 9.649], [1.425, 6.983, 12.583], [8.508, 2.124, 5.328], [9.35, 9.915, 11.032], [9.2, 8.319, 5.945], [1.686, 8.273, 9.06], [8.0, 7.351, 5.339], [5.502, 0.998, 9.904], [5.835, 0.018, 8.586], [8.397, 8.587, 11.261], [1.862, 1.843, 8.845], [3.276, 1.653, 5.699], [4.516, 7.785, 9.103], [8.435, 2.085, 9.896], [3.215, 5.007, 9.033], [0.186, 5.113, 11.214], [1.47, 6.138, 11.229], [8.188, 4.418, 11.191], [1.32, 6.874, 9.8], [7.012, 6.582, 7.616], [9.172, 5.609, 10.767], [3.934, 6.487, 6.237], [3.194, 8.565, 9.586], [9.583, 1.3, 7.564], [5.411, 6.386, 5.543], [4.66, 1.943, 6.517], [0.157, 7.94, 5.296], [6.974, 6.236, 6.015], [1.162, 0.21, 12.04], [3.14, 2.023, 9.8], [8.264, 2.766, 11.387], [1.915, 0.639, 7.753], [9.534, 1.0, 5.961], [1.792, 3.168, 7.882], [2.84, 7.321, 5.378], [8.152, 7.243, 8.576], [7.395, 0.229, 8.18], [2.162, 9.77, 5.492], [4.149, 7.168, 7.679], [7.429, 4.682, 5.696], [3.195, 5.057, 6.462], [1.643, 8.293, 5.875], [4.556, 8.885, 19.308], [4.929, 6.571, 10.137], [9.048, 9.944, 5.694], [7.467, 2.858, 7.61], [7.257, 9.01, 12.278], [4.989, 3.794, 10.463], [4.358, 2.833, 13.55], [4.41, 3.12, 7.607], [1.981, 0.748, 6.108], [4.489, 8.67, 14.748], [0.628, 1.479, 9.868], [5.572, 8.98, 8.906], [4.306, 1.899, 12.107], [7.337, 3.072, 6.002], [9.196, 7.953, 7.548], [1.437, 8.235, 7.472], [0.319, 0.051, 10.68], [9.488, 0.697, 18.29], [4.467, 6.009, 19.594], [2.45, 0.586, 22.831], [0.698, 6.985, 23.255], [3.306, 4.309, 17.92], [2.454, 9.833, 21.247], [9.17, 2.211, 16.068], [5.951, 9.84, 21.243], [9.449, 0.587, 22.829], [5.951, 7.313, 21.444], [8.06, 2.295, 17.98], [5.95, 0.59, 22.827], [7.774, 0.482, 14.069], [1.146, 2.456, 16.878], [5.95, 2.063, 21.437], [10.305, 4.133, 16.307], [7.701, 8.427, 21.727], [7.701, 4.545, 23.2], [5.95, 5.84, 22.832], [0.702, 3.172, 21.729], [4.202, 4.544, 23.204], [2.352, 7.447, 18.246], [0.65, 7.425, 17.043], [10.582, 0.677, 16.565], [2.809, 2.907, 13.973], [9.178, 4.124, 18.002], [7.742, 7.035, 14.489], [7.29, 3.035, 19.625], [0.7, 4.542, 23.2], [9.451, 7.308, 21.434], [3.343, 0.74, 18.404], [7.704, 6.987, 23.254], [7.434, 8.555, 19.694], [7.701, 3.177, 21.726], [2.45, 7.306, 21.441], [3.949, 9.046, 16.229], [4.199, 8.425, 21.731], [9.534, 5.706, 19.32], [7.701, 9.795, 23.202], [0.699, 9.792, 23.198], [5.557, 5.928, 17.365], [2.45, 2.056, 21.439], [1.109, 3.364, 19.594], [6.939, 0.518, 18.131], [4.198, 6.985, 23.259], [5.96, 7.361, 18.904], [9.452, 2.059, 21.439], [4.41, 2.833, 19.605], [6.596, 3.458, 17.14], [2.425, 5.644, 19.278], [4.2, 3.176, 21.729], [8.102, 9.081, 14.547], [9.682, 6.267, 16.14], [2.475, 2.623, 18.458], [2.45, 5.836, 22.832], [5.95, 4.591, 21.245], [4.2, 1.736, 23.255], [4.202, 9.794, 23.204], [5.681, 4.36, 18.867], [7.699, 1.737, 23.252], [9.448, 9.836, 21.244], [0.712, 6.266, 20.119], [8.367, 9.387, 18.153], [9.451, 4.585, 21.243], [0.7, 1.734, 23.258], [1.19, 9.542, 17.193], [3.095, 9.308, 17.916], [5.997, 9.193, 14.617], [9.45, 5.838, 22.826], [8.651, 4.456, 14.905], [0.701, 8.422, 21.726], [2.453, 4.584, 21.248], [0.794, 0.506, 14.682], [0.914, 2.082, 13.302], [1.439, 9.124, 13.708], [0.858, 4.56, 14.518], [7.028, 8.08, 17.223], [2.883, 5.526, 14.244], [4.734, 4.408, 13.512], [5.881, 0.195, 12.938], [7.603, 2.57, 14.376], [1.453, 7.295, 15.145], [2.912, 5.322, 11.462], [9.807, 8.555, 13.65], [9.001, 7.022, 11.623], [9.636, 7.683, 18.415], [4.281, 7.057, 14.522], [9.158, 9.566, 16.213], [9.849, 6.34, 13.934], [0.863, 5.45, 17.685], [5.342, 0.694, 19.522], [7.374, 5.823, 19.157], [7.331, 5.934, 16.24]]}, "notes_on_the_results": {"known_limit": "Where our DFT code holds a lanthanide's 4f shell in the core, it uses pslibrary's PAW files with an added f projector. That projector was set by agreement with VASP, so a repeat in VASP isn't wholly independent. "}, "run_times": ["melt and quench of 2 cells with the learned potential PET-MAD, 64 runs (165 atoms): 2,135 to 6,013 s each on 4 vCPUs (AMD EPYC, Intel Xeon).", "r²SCAN relaxation in our DFT code, 128 runs (165 atoms): 300 to 4,334 s each on 16 vCPUs (AMD EPYC, Intel Xeon).", "HSE06 single point in our DFT code, 4 runs (165 atoms): 596 to 1,143 s each on 16 vCPUs (AMD EPYC, Intel Xeon)."]}